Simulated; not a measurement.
{"formula": "Sr2MgZn3Al4", "space_group": "P-4m2", "property": "orbital make-up of the electronic states", "method": {"name": "r²SCAN, with Löwdin's projections of the states", "program": "our DFT code", "known_error": "In our tests on 61 crystals, our DFT code and VASP agreed within 0.05 eV on a centre and 1 point on a share nine times in ten, but another choice of orbitals often changes a share by 10 to 60% of itself, and typically moves a centre by 0.1 eV, or by 0.3 for an early metal's d and 0.7 for a metal's p."}, "notes": ["Our DFT code projects the states on free atoms' orbitals, made orthogonal by Löwdin's method, and our own script averages over energy, so counts and shares are approximate.", "A shell's centre is the mean energy of the middle 80% of its filled states, over all its element's atoms, and its marks are the means around their 10% and 90% points. Its count includes its share of the bonds, so a formally empty shell has one too.", "In our tests against measurement (in arXiv:1505.05245 and arXiv:2007.11150), r²SCAN put the d states of Zn and Cd 1.6 to 3.2 eV too high.", "Energies are from the Fermi level, and states are counted down to −17 eV. A shell may have gaps between its marks, so its centre is a mean and needn't be a level. Weight in a distant band can pull a mark far out, and the centre too.", "Densities of states are of both spins, and are converged to about 5%, except beside narrow peaks and in dips. Those at the Fermi level are averaged over about 0.1 eV, so beside a steep edge they take in its tail.", "The rest of the states lies in shells that aren't named, such as most elements' outer s, or in no orbital, as between the atoms. Most metals' empty p shells aren't projected on, so their neighbours' counts and shares take in part of that weight.", "The empty d shell of Sr is projected on for the shares, and not for the counts.", "The d shell of Sr is wide enough to take in part of the neighbours' states, so its weight at the Fermi level can be too high."], "structure": {"cell": {"a": 4.362, "c": 11.368}, "sites": [["Sr", "2g", 0, 0.5, 0.2577], ["Mg", "1a", 0, 0, 0], ["Zn", "1b", 0.5, 0.5, 0], ["Zn", "2g", 0, 0.5, 0.6306], ["Al", "1c", 0.5, 0.5, 0.5], ["Al", "1d", 0, 0, 0.5], ["Al", "2g", 0, 0.5, 0.8567]], "relaxed_in": "r²SCAN", "starting_structure": "a calculated one from the Alexandria database"}, "values": {"filled_shells": {"Zn 3d": {"electrons_per_atom": 9.9, "centre_eV": -7.37, "lower_mark_eV": -7.6, "upper_mark_eV": -7.1}, "Al 3p": {"electrons_per_atom": 3.1, "centre_eV": -2.15, "lower_mark_eV": -6.1, "upper_mark_eV": -0.4}}, "states_at_the_fermi_level_per_eV_per_atom": 0.42, "mean_states_per_eV_per_atom_in_ranges_from_the_fermi_level": {"−1.5 to 0 eV": 0.51, "−0.3 to 0 eV": 0.43, "0 to 0.3 eV": 0.38, "0 to 1.5 eV": 0.27}, "shares_at_the_fermi_level_percent": {"Al 3p": 56, "Sr 4d": 25, "Zn 3d": 1, "the rest": 18}, "states_at_the_fermi_level_per_eV_per_atom_of_its_element": {"Sr 4d": 0.52, "Zn 3d": 0.013, "Al 3p": 0.59}}, "ground_state": {"method": "r²SCAN", "program": "our DFT code", "energy_above_hull_meV_per_atom": 50, "magnetic_order": "none"}, "notes_on_the_results": {"notes": ["Within 1.5 eV of the Fermi level the density of states, per eV and atom and averaged over about 0.1 eV, is highest (0.58) at −0.95 eV. It stays above half of that from −2.68 to +0.38 eV, which reaches beyond those 1.5 eV. Within 1.5 eV of the Fermi level it is lowest (0.20) at +0.90 eV."]}, "run_times": {"this_property": ["Our DFT code, r²SCAN single point with density of states, 2 runs (10 atoms, 192 k-points, 1,350-point k-mesh for the density of states): 22 s each on 16 vCPUs (AMD EPYC).", "Of these, the runs added for the analysis of the shells (methods run: r²SCAN) used 5.9 vCPU-minutes.", "Of these, the runs added for the analysis of the Fermi level (methods run: r²SCAN) used 5.9 vCPU-minutes.", "A calculation may also rest on runs that weren't added for it."]}}